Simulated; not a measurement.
{"formula": "Cd2SeS", "space_group": "I-42d", "property": "vacancy", "of": {"defect": "Cd vacancy", "charge": 0}, "method": {"name": "r²SCAN+rVV10 supercell, relaxed in a fixed cell", "program": "dft", "known_error": "In 25 pure metals the vacancy's energy was 0.3 eV from the measured one on average and up to 1.1 eV off, and five vacancies other than O's in compounds with a gap were 0.2 to 1.1 eV too low; no alloy or metallic compound was checked, and of magnetic compounds only two oxides, whose O vacancies were 0.3 and 0.9 eV too high."}, "notes": ["It is in a supercell of 64 atoms that repeats every 12.0 Å.", "In the compound the chemical potential of Cd is at most its element's, and wherever it is lower, the vacancy costs less by as much.", "Only the neutral defect was calculated, though in a crystal with a gap a charged one may cost less.", "The remaining notes are on the crystal's structure and ground state.", "The gap in r²SCAN+rVV10 is typically 20 to 30% too narrow, by our tests."], "caution": "Some of these results are doubtful; see the notes after them.", "values": {"formation_energy_with_its_atom_put_in_its_element_eV": 3.88, "element_as": "hcp Cd (space group P6_3/mmc)", "change_of_net_moment_muB": 0.0}, "structure": {"cell": {"a": 5.976, "c": 11.94}, "sites": [["Cd", "8d", 0.2646, 0.25, 0.125], ["Se", "4a", 0, 0, 0], ["S", "4b", 0, 0, 0.5]], "relaxed_in": "r²SCAN+rVV10", "starting_structure": "a calculated one from the Alexandria database"}, "ground_state": {"method": "r²SCAN+rVV10", "program": "dft", "energy_above_hull_meV_per_atom": 4, "magnetic_order": "none"}, "notes_on_the_results": {"notes": ["With no atom moved, it would take 4.46 eV in a run without spin, and perhaps far less with spin.", "Relaxing moves the nearest atoms: 2 S by 0.15 Å inwards; 2 Se by 0.67 Å inwards. The only distance that shortens by 0.4 Å or more, to under 3.6 Å, is Se–Se, from 4.22 to 2.41 Å.", "The crystal's gap in r²SCAN+rVV10 is 1.24 eV, and the vacancy leaves no level deep in it, and no free electrons or holes.", "A learned potential (PET-OMat) gave DFT its first guess, and found no other low minimum by pushing the atoms around this vacancy. Four further starting structures for DFT had a new bond between two of the vacancy's anions. One of those gave the lowest form. Also relaxed: the same site from a starting structure with bonded anions, 0.20 eV higher (its largest move is Se's 1.04 Å and its shortest new contact is S–Se at 2.27 Å); the same site from a starting structure with bonded anions, 0.23 eV higher (its largest move is S's 1.04 Å and its shortest new contact is S–Se at 2.27 Å); the same site from its first guess, 0.24 eV higher (its largest move is Se's 0.29 Å); the same site from a starting structure with bonded anions, 0.42 eV higher."]}, "run_times": {"this_property": ["The learned potential PET-OMat, relaxations of a supercell with a vacancy (63 atoms, 1 defect position): 36 s on 16 vCPUs (AMD EPYC).", "r²SCAN+rVV10 relaxation in a fixed cell, 6 runs (9 k-points): from 50 s (63 atoms, 4 steps) to 1.8 min (63 atoms, 8 steps) on 16 vCPUs (AMD EPYC), summing to 7.5 min.", "r²SCAN+rVV10 single point, 12 runs (63 atoms): from 39 s (9 k-points) to 97 s (9 k-points, spin-polarised) on 16 vCPUs, summing to 14 min.", "r²SCAN+rVV10 single point, 2 runs (8 atoms): 8 s (72 k-points) and 10 s (128 k-points) on 4 vCPUs (AMD EPYC).", "Together these used 6.1 vCPU-hours.", "Its runs, timed or not, include those on the perfect crystal, but not any shared ones behind its element's energy."]}}